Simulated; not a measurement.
{"formula": "MgHgCd2Se4", "space_group": "I-42m", "property": "point defect", "of": {"defect": "Li on Mg's site"}, "method": {"name": "HSE06 supercell at one k-point, with the atoms held where r²SCAN+rVV10 left them after a search in PBEsol, and corrected for its size", "program": "VASP 6.6.1, with our DFT code for the band gap and the permittivities, and pydefect 0.10.1 for the correction", "known_error": "Only two deep acceptors' levels were checked, which were 0.06 and 0.13 eV deeper than measured."}, "notes": ["Charges from +3 to −1 were calculated, in a supercell of 48 atoms whose images lie 11.3 Å apart. There, at one k-point, VASP relaxed 14 defect structures with PBEsol, and then, with r²SCAN+rVV10, the best at each charge that the defect held. A relaxation stops, often at its first step in the second functional, once it is predicted to gain under 4 meV more in the first or 8 meV in the second, and that gain is counted. One that runs out of steps may have up to 50 meV left. The size correction (after Kumagai and Oba) uses a static permittivity of 10.7 to 11.7 by axis.", "This Li has no valence electron left to give once the defect's charge is −1, so at +1 the further holes are on the host's atoms, some of which may have formed a new bond. Only the nearest neighbours are listed, so longer bonds may be left out.", "The remaining notes are on the crystal's structure and ground state.", "Without spin–orbit coupling, a narrow gap in r²SCAN+rVV10 of a compound of Sb, Te, Hg or Tl can be too wide as well as too narrow.", "With spin–orbit coupling a gap in r²SCAN+rVV10 is usually too narrow, so it needn't be nearer the real one than the gap without."], "structure": {"cell": {"a": 6.058, "c": 12.169}, "sites": [["Mg", "2a", 0, 0, 0], ["Hg", "2b", 0, 0, 0.5], ["Cd", "4d", 0, 0.5, 0.25], ["Se", "8i", 0.2423, 0.2423, 0.1232]], "relaxed_in": "r²SCAN+rVV10", "starting_structure": "a calculated one from the Alexandria database"}, "values": {"host_band_gap_eV": 1.61, "stable_charges": [1, -1], "transition_levels": [{"charges": "+1/-1", "above_valence_band_eV": 0.5, "below_conduction_band_eV": 1.1}]}, "ground_state": {"method": "r²SCAN+rVV10", "program": "our DFT code", "energy_above_hull_meV_per_atom": 18, "magnetic_order": "none"}, "notes_on_the_results": {"notes": ["VASP then ran HSE06 on four of the defect's structures and on the perfect cell, with the atoms held. Those are the states that were stable in r²SCAN or might become so, and the hybrid hasn't tested any other charge. The valence-band top is the perfect cell's highest level, moved by r²SCAN's step from its k-point to the true top, and the gap of 1.6 eV is HSE06's by our DFT code. These values leave out spin–orbit coupling, which narrows the ground state's gap by 0.10 eV.", "As the Fermi level rises through the gap, the defect's charge goes from +1 to −1. (+1/−1) lies 0.50 eV above the valence-band top and 1.10 eV below the conduction-band bottom. It takes more than one electron at once (negative U), and there the charge 0 lies 0.39 eV higher.", "Counting from the valence-band top, the study from r²SCAN+rVV10's energies, in the same gap, has (+1/−1) at 0.33 eV.", "At a charge of −1, it has 4 Se at 2.49 Å, where Mg had 4 Se at 2.56 Å. At a charge of +1, it has 4 Se at 2.40 to 2.54 Å, where Mg had 4 Se at 2.56 Å, and lies 0.4 Å off the site, and 2 Se atoms have moved 0.9 Å off their sites."]}, "run_times": {"this_property": ["Our DFT code, r²SCAN single point, 2 runs (8 atoms): 10 s (75 k-points) and 16 s (200 k-points) on 4 vCPUs (Intel Xeon).", "Our DFT code, r²SCAN single point with band energies, 3 runs (8 atoms, 75 k-points): from 11 s (bands at 3 k-points) to 28 s (bands at 49 k-points) on 4 vCPUs (Intel Xeon), summing to 54 s.", "Our DFT code, HSE06 single point (8 atoms, 75 k-points): 32 s on 16 vCPUs (Intel Xeon).", "Our DFT code, r²SCAN DFPT Γ-point phonons, permittivity and Born charges with their ground state (8 atoms, 5×5×5 k-mesh, 10×10×10 k-mesh for the field's response in a reduced basis): 21 min on 16 vCPUs (Intel Xeon).", "pydefect, finite-size charge corrections, 19 runs: 2 to 3 s each on 4 vCPUs (AMD EPYC), summing to 40 s.", "Its runs, timed or not, include those on the perfect crystal, and the semilocal search for the defect's structures."]}}